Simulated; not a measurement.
{"formula": "Fe4CoSiB2", "space_group": "I4/mcm", "property": "magnetic ground state among collinear orders", "method": {"name": "r²SCAN", "program": "dft", "known_error": "On metals of V to Ni other than oxides and halides in our tests, it told rightly whether a magnet has a net moment or is an antiferromagnet in 82 of 96, made strong magnets' net moments 14% too large on average, and gave moments to 13 of 22 that have no magnetic order. Its competing phases and elements may have used one too. Put on one zero, their energies agreed within 0.13 meV per atom in nine of ten, but about one magnetic run in fifty ended in another state."}, "notes": ["The moments are spins alone, and a site's is that within a sphere whose radius is about 0.4 of its atom's shortest bond.", "Moments that are too large can reverse the polarisation's sign, as they do in iron.", "r²SCAN puts the magnetic metals Cr, Fe and Co too low in energy beside many of their compounds, so one that has been made can seem unstable, most of all where that element is among its competing phases.", "In our tests r²SCAN made most magnetic metals' net moments too large, a few by over half. A weak moment can be several times too large, and even a large one may not be real."], "caution": "Some of these results are doubtful; see the notes after them.", "values": {"magnetic_order": "ferromagnetic", "kind_of_order_is_decided_in_this_method": true, "net_moment_μB_per_formula_unit": 10.12, "magnetisation_T": 1.52, "site_moments_μB": {"Fe": 2.27, "Co": 1.5, "Si": -0.1, "B": -0.1}, "spin_polarisation_at_fermi_level_percent": -54, "list_of_orders": [{"order": "parallel spins", "energy_meV_per_magnetic_atom": 0}, {"order": "spins opposed in half of the Co–Fe pairs at 2.50 Å, none of the Fe–Fe pairs at 2.60 Å and all at 2.84 Å (0.6 μB on Co)", "energy_meV_per_magnetic_atom": 26}, {"order": "spins opposed in none of the Co–Fe pairs at 2.50 Å, half of the Fe–Fe pairs at 2.60 Å and none at 2.84 Å", "energy_meV_per_magnetic_atom": 47}]}, "measured": ["Measured on Fe4CoSiB2 (alloy, tetragonal Cr5B3 type, I4/mcm): saturation moment per atom 0.905 μB (5 K, SQUID magnetometry)."], "structure": {"cell": {"a": 5.522, "c": 10.173}, "sites": [["Fe", "16l", 0.1661, 0.6661, 0.1396], ["Co", "4c", 0, 0, 0], ["Si", "4a", 0, 0, 0.25], ["B", "8h", 0.3792, 0.8792, 0]], "relaxed_in": "r²SCAN", "starting_structure": "a calculated one from the Materials Project"}, "ground_state": {"method": "r²SCAN", "program": "dft", "energy_above_hull_meV_per_atom": 82}, "notes_on_the_results": {"notes": ["By their coarse meshes of k-points, the list's energies can be several meV off.", "The polarisation is averaged over about 0.1 eV, and is negative since it favours the minority spin.", "This is the lowest state found from 19 collinear starts. The list's distances and energies, per Fe or Co atom, are from rougher runs with fewer k-points, on the structure relaxed from parallel spins. With the two compared states relaxed and with the full k-points, the best other state lies 17.4 meV per Fe or Co atom higher. The list leaves out further states, from +94 up."]}}